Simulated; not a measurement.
{"formula": "Tl3MnSb2Se6", "space_group": "C2/m", "property": "Mössbauer parameters", "of": {"nucleus": "121Sb"}, "method": {"name": "r²SCAN+rVV10", "program": "dft", "known_error": "In our tests its isomer shifts missed 16 measured ones by 0.5 mm/s on average, and its quadrupole couplings missed 83 measured ones of various elements, three of them Sb's, by 10% in the median."}, "notes": ["The parameters are for atoms at rest. Velocities are for the γ ray of 37.13 keV. The coupling is eQVzz, for the ground level's tabulated quadrupole moment Q of −543 mb (Stone, IAEA, INDC(NDS)-0833, 2021).", "The hyperfine field rests on the calculated magnetic order, leaves out its orbital and dipolar parts, and isn't given as a value. At Sb in Pd₂MnSb it was 15% too large (Phys. Rev. C 13, OSTI 7362589).", "The isomer shift is against InSb, from the density at the nucleus by a straight line that is fitted to the measured shifts of 16 sites. In our tests that line put InSb itself at +0.47 mm/s, and not at zero. How well it ranks similar crystals hasn't been tested.", "Spin–orbit coupling is left out, which can move the gradients at and beside Tl and Sb. In our tests it moved some heavy elements' by next to nothing, and Bi's in Bi₂Se₃ by over half.", "The gradients are those of the magnetic state, whose order, uneven filling of the orbitals or slight distortion can give a site a gradient or an asymmetry that the structure's symmetry forbids.", "The remaining notes are on the crystal's structure and ground state.", "Without a U, r²SCAN+rVV10 can turn an insulating sulfide or selenide with moments into a metal, as r²SCAN did GaV₄S₈ in our tests, though most such metals had no gap in HSE06 either.", "r²SCAN+rVV10 can give a metal moments that are too large, or that the real one lacks, and can choose the wrong order."], "caution": "Some of these results are doubtful; see the notes after them.", "structure": {"cell": {"a": 7.044, "b": 12.178, "c": 7.753, "beta": 107.69}, "sites": [["Tl", "2a", 0, 0, 0], ["Tl", "4g", 0, 0.3283, 0], ["Mn", "2d", 0, 0.5, 0.5], ["Sb", "4h", 0, 0.1658, 0.5], ["Se", "4i", 0.2538, 0, 0.7101], ["Se", "8j", 0.2261, 0.3422, 0.7064]], "relaxed_in": "r²SCAN+rVV10", "starting_structure": "a calculated one from the Alexandria database"}, "values": {"sites": {"Sb": {"isomer_shift_mm_per_s": -7.07, "quadrupole_coupling_mm_per_s": -0.08, "Vzz_1e21_V_per_m2": 0.183, "asymmetry": 0.36, "Vzz_axis": "at 22° to its shortest bond (to Se)", "contact_hyperfine_field_T": null}}}, "ground_state": {"method": "r²SCAN+rVV10", "program": "dft", "energy_above_hull_meV_per_atom": 15, "magnetic_order": "ferromagnetic"}, "notes_on_the_results": {"notes": ["At Sb, a coarser mesh of k-points changes the quadrupole coupling by 0.01 mm/s.", "At Sb the calculation gives a contact hyperfine field of −61.6 T, counted as positive along the crystal's net spin moment.", "By Löwdin's projections, Sb's valence shell holds 1.90 s and 2.44 p electrons, of which the p orbital along the axis of Vzz holds 0.81 electrons, and the two across it 0.81 each on average. These counts move charge from anions to cations, so they compare only between sites with like neighbours, and to about 0.03 electron. In our tests an imbalance of under 0.2 electron followed the gradient poorly. In a few test crystals an s electron was worth about −19 mm/s of shift, and a p electron +1.", "The remaining notes are on the crystal's structure and ground state.", "The ground state's Fermi level lies about 0.4 eV below a gap of about 0.5 eV, with 1 hole between them for every 12 atoms."]}, "run_times": {"this_property": ["r²SCAN+rVV10 single point with electric field gradients, 2 runs (12 atoms, spin-polarised): 55 s (294 k-points) and 2.7 min (648 k-points) on 16 vCPUs.", "r²SCAN+rVV10 single point (12 atoms, 294 k-points, spin-polarised): 2.5 min on 16 vCPUs (Intel Xeon).", "Together these used 97 vCPU-minutes."]}}